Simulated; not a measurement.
{"series": "Si atoms through sheets with a six-atom hole (one ring) whose 6 rim atoms each carry one H", "what_changes": "the sheet", "about": "These values are gathered from the members' own records, and the series may have further members that aren't given here. A pair of members is compared in the methods that have both. The methods disagree on it if two put it in opposite orders, each by more than any stated margin, and it's otherwise too close to tell if one is within that margin. Signs are counted likewise. A percentage is null where the mean size is within the margin. Agreement between methods doesn't show that they're right.", "quantities": [{"quantity": "the atom's binding energy in the deepest minimum that was found at the opening with the sheet's atoms in their places, from the free atom (positive where it binds), in eV", "methods_and_checks": ["Plane-wave PAW DFT in VASP 6.6.1, on a neutral, free-standing sheet. r²SCAN+rVV10 (in TaS₂ and NbS₂, rev-vdW-DF2) relaxed the minima and paths, which the learned potential PET-MAD-S 1.6 proposed, and the other functionals are single points at its structures. Energies are static, with no zero-point terms. This kind missed its only measured barrier: r²SCAN+rVV10 gives 4.2 eV for H through flat graphene, four times the 1.0 eV that one lab infers for it (Sun et al., arXiv:1912.09220), perhaps of another process. H's binding to graphene is within 3% of a value inferred from its lifetime on graphite, and Si's bond in graphene's vacancy within 4% of its imaged length. Six of seven observed sites or moments are right. The exception is H on h-BN, which is seen on B in a thin film, and here rests unbonded. Nothing is checked for the chalcogenides, or for a barrier at a defect. The search can miss a lower path or minimum. Two random cases that were searched again, harder and from another seed, gave the same within 1 meV, which is too few to say how often. The cell's size is still untested for atoms. The other functionals are at the main one's lattice constant, so part of their spread is strain. In graphene and h-BN, RPBE gains about 0.8 eV for each Å by which the sheet's bonds lengthen in all, which can be most of a low barrier, and rev-vdW-DF2 a third of that. "], "members": [{"member": "graphene", "r²SCAN+rVV10": 2.19, "HSE06+D3(BJ)": 2.16, "rev-vdW-DF2": 2.32, "RPBE+D3(0)": 2.03}, {"member": "monolayer h-BN", "note": "In r²SCAN+rVV10 a minimum with an atom of the sheet out of its place lies 0.78 eV deeper.", "r²SCAN+rVV10": 0.98, "HSE06+D3(BJ)": 1.05, "rev-vdW-DF2": 1.2, "RPBE+D3(0)": 1.03}], "agreement": {"margin": 0.1, "all methods": {"on_each_member's_sign": {"agree": 2, "disagree": 0}, "on_each_pair's_order": {"agree": 1, "disagree": 0}}, "HSE06+D3(BJ) against r²SCAN+rVV10": {"on_each_member's_sign": {"agree": 2, "disagree": 0}, "on_each_pair's_order": {"agree": 1, "disagree": 0}, "mean_difference": 0.02, "mean_absolute_difference_as_percent_of_the_mean_size": 3.2, "mean_absolute_difference_in_changes_between_members_as_percent_of_their_mean_size": 8.3}, "rev-vdW-DF2 against r²SCAN+rVV10": {"on_each_member's_sign": {"agree": 2, "disagree": 0}, "on_each_pair's_order": {"agree": 1, "disagree": 0}, "mean_difference": 0.175, "mean_absolute_difference_as_percent_of_the_mean_size": 11.0, "mean_absolute_difference_in_changes_between_members_as_percent_of_their_mean_size": 7.4}, "RPBE+D3(0) against r²SCAN+rVV10": {"on_each_member's_sign": {"agree": 2, "disagree": 0}, "on_each_pair's_order": {"agree": 1, "disagree": 0}, "mean_difference": -0.055, "mean_absolute_difference_as_percent_of_the_mean_size": 6.6, "mean_absolute_difference_in_changes_between_members_as_percent_of_their_mean_size": 17.4}}}]}